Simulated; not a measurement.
{"formula": "AlN", "space_group": "F-43m", "property": "optical phonons", "units": {"highest phonon at Γ without LO–TO splitting": "cm⁻¹", "TO phonon at Γ": "cm⁻¹", "highest phonon at Γ with LO–TO splitting": "cm⁻¹", "LO phonon at Γ": "cm⁻¹"}, "notes": ["The starting structure is a calculated one from the Materials Cloud three-dimensional crystals database, as copied in the data set Massive Atomic Diversity, with 2 atoms in the primitive cell.", "A method without structure_from relaxed the crystal itself. Its time sums all of its runs on this crystal, with any search of magnetic orders. A method with structure_from starts from that ground state, whose runs its time leaves out, and so does one with relaxed_again_from, which then relaxes the crystal by its own method. Runs on elements and free atoms, which many crystals share, are mostly left out too. Machines differ, so like runs' times can differ severalfold. K-points are counted before symmetry."], "calculated": {"learned potentials": [{"method": "PET-MAD, harmonic, on a structure that the potential relaxed and DFT didn't", "program": "the learned potential PET-MAD", "relaxed_again_from": "r²SCAN", "calculation": "harmonic phonons in a learned potential", "values": {"highest phonon at Γ without LO–TO splitting": 661, "TO phonon at Γ": 661}, "vCPU_hours": 0.019, "longest_run": "phonopy, phonon spectrum and thermal properties from given force constants (2 atoms): 1 s on 4 vCPUs (AMD EPYC)"}, {"method": "PET-OMAD, harmonic, on a structure that the potential relaxed and DFT didn't", "program": "the learned potential PET-OMAD", "relaxed_again_from": "r²SCAN", "calculation": "harmonic phonons in a learned potential", "values": {"highest phonon at Γ without LO–TO splitting": 647, "TO phonon at Γ": 647}, "vCPU_hours": 0.019, "longest_run": "phonopy, phonon dispersion from given force constants (2 atoms): 2 s on 4 vCPUs (AMD EPYC)"}, {"method": "PET-OMat, harmonic, on a structure that the potential relaxed and DFT didn't", "program": "the learned potential PET-OMat", "relaxed_again_from": "r²SCAN", "calculation": "harmonic phonons in a learned potential", "values": {"highest phonon at Γ without LO–TO splitting": 635, "TO phonon at Γ": 635}, "vCPU_hours": 0.017, "longest_run": "phonopy, phonon spectrum and thermal properties from given force constants (2 atoms): 2 s on 4 vCPUs (AMD EPYC)"}], "the local density approximation": [{"method": "LDA", "program": "our DFT code", "structure_from": "LDA", "calculation": "lattice dynamics at Γ", "values": {"highest phonon at Γ without LO–TO splitting": 664, "TO phonon at Γ": 664}, "vCPU_hours": 0.0011, "longest_run": "Our DFT code, LDA DFPT Γ-point phonons with their ground state (2 atoms, 432 k-points): 1 s on 4 vCPUs (Intel Xeon)"}, {"method": "LDA", "program": "our DFT code", "structure_from": "LDA", "calculation": "the dielectric response", "values": {"highest phonon at Γ with LO–TO splitting": 902, "LO phonon at Γ": 902}, "vCPU_hours": 0.0044, "longest_run": "Our DFT code, LDA DFPT Γ-point phonons, permittivity and Born charges with their ground state (2 atoms, 432 k-points, 576-point k-mesh for the field's response in a reduced basis): 4 s on 4 vCPUs (Intel Xeon)"}], "GGAs": [{"method": "AM05", "program": "VASP 6.6.1", "structure_from": "AM05", "calculation": "lattice dynamics at Γ", "values": {"highest phonon at Γ without LO–TO splitting": 650, "TO phonon at Γ": 650}}, {"method": "BLYP", "program": "our DFT code", "structure_from": "BLYP", "calculation": "lattice dynamics at Γ", "values": {"highest phonon at Γ without LO–TO splitting": 623, "TO phonon at Γ": 623}, "vCPU_hours": 0.0011, "longest_run": "Our DFT code, BLYP DFPT Γ-point phonons with their ground state (2 atoms, 432 k-points): 1 s on 4 vCPUs (Intel Xeon)"}, {"method": "BLYP", "program": "our DFT code", "structure_from": "BLYP", "calculation": "the dielectric response", "values": {"highest phonon at Γ with LO–TO splitting": 866, "LO phonon at Γ": 866}, "vCPU_hours": 0.0067, "longest_run": "Our DFT code, BLYP DFPT Γ-point phonons, permittivity and Born charges with their ground state (2 atoms, 432 k-points, 576-point k-mesh for the field's response in a reduced basis): 6 s on 4 vCPUs (Intel Xeon)"}, {"method": "PBE", "program": "our DFT code", "structure_from": "PBE", "calculation": "lattice dynamics at Γ", "values": {"highest phonon at Γ without LO–TO splitting": 635, "TO phonon at Γ": 635}, "vCPU_hours": 0.0022, "longest_run": "Our DFT code, PBE DFPT Γ-point phonons with their ground state (2 atoms, 432 k-points): 2 s on 4 vCPUs (AMD EPYC)"}, {"method": "PBE", "program": "our DFT code", "structure_from": "PBE", "calculation": "the dielectric response", "values": {"highest phonon at Γ with LO–TO splitting": 869, "LO phonon at Γ": 869}, "vCPU_hours": 0.01, "longest_run": "Our DFT code, PBE DFPT Γ-point phonons, permittivity and Born charges with their ground state (2 atoms, 432 k-points, 576-point k-mesh for the field's response in a reduced basis): 9 s on 4 vCPUs (AMD EPYC)"}, {"method": "PBEsol", "program": "our DFT code", "structure_from": "PBEsol", "calculation": "lattice dynamics at Γ", "values": {"highest phonon at Γ without LO–TO splitting": 649, "TO phonon at Γ": 649}, "vCPU_hours": 0.0011, "longest_run": "Our DFT code, PBEsol DFPT Γ-point phonons with their ground state (2 atoms, 432 k-points): 1 s on 4 vCPUs (Intel Xeon)"}, {"method": "PBEsol", "program": "our DFT code", "structure_from": "PBEsol", "calculation": "the dielectric response", "values": {"highest phonon at Γ with LO–TO splitting": 881, "LO phonon at Γ": 881}, "vCPU_hours": 0.016, "longest_run": "Our DFT code, PBEsol DFPT Γ-point phonons, permittivity and Born charges with their ground state (2 atoms, 432 k-points, 576-point k-mesh for the field's response in a reduced basis): 14 s on 4 vCPUs (Intel Xeon)"}, {"method": "revPBE", "program": "our DFT code", "structure_from": "revPBE", "calculation": "lattice dynamics at Γ", "values": {"highest phonon at Γ without LO–TO splitting": 626, "TO phonon at Γ": 626}, "vCPU_hours": 0.0022, "longest_run": "Our DFT code, revPBE DFPT Γ-point phonons with their ground state (2 atoms, 432 k-points): 2 s on 4 vCPUs (Intel Xeon)"}, {"method": "revPBE", "program": "our DFT code", "structure_from": "revPBE", "calculation": "the dielectric response", "values": {"highest phonon at Γ with LO–TO splitting": 859, "LO phonon at Γ": 859}, "vCPU_hours": 0.01, "longest_run": "Our DFT code, revPBE DFPT Γ-point phonons, permittivity and Born charges with their ground state (2 atoms, 432 k-points, 576-point k-mesh for the field's response in a reduced basis): 9 s on 4 vCPUs (Intel Xeon)"}, {"method": "RPBE", "program": "our DFT code", "structure_from": "RPBE", "calculation": "lattice dynamics at Γ", "values": {"highest phonon at Γ without LO–TO splitting": 623, "TO phonon at Γ": 623}, "vCPU_hours": 0.0022, "longest_run": "Our DFT code, RPBE DFPT Γ-point phonons with their ground state (2 atoms, 432 k-points): 2 s on 4 vCPUs (Intel Xeon)"}, {"method": "RPBE", "program": "our DFT code", "structure_from": "RPBE", "calculation": "the dielectric response", "values": {"highest phonon at Γ with LO–TO splitting": 855, "LO phonon at Γ": 855}, "vCPU_hours": 0.012, "longest_run": "Our DFT code, RPBE DFPT Γ-point phonons, permittivity and Born charges with their ground state (2 atoms, 432 k-points, 576-point k-mesh for the field's response in a reduced basis): 11 s on 4 vCPUs (AMD EPYC)"}], "GGAs with dispersion forces": [{"method": "BEEF-vdW", "program": "VASP 6.6.1", "structure_from": "BEEF-vdW", "calculation": "lattice dynamics at Γ", "values": {"highest phonon at Γ without LO–TO splitting": 639, "TO phonon at Γ": 639}}, {"method": "optB86b-vdW", "program": "VASP 6.6.1", "structure_from": "optB86b-vdW", "calculation": "lattice dynamics at Γ", "values": {"highest phonon at Γ without LO–TO splitting": 649, "TO phonon at Γ": 649}}, {"method": "optB88-vdW", "program": "VASP 6.6.1", "structure_from": "optB88-vdW", "calculation": "lattice dynamics at Γ", "values": {"highest phonon at Γ without LO–TO splitting": 646, "TO phonon at Γ": 646}}, {"method": "PBE+D3", "program": "our DFT code", "structure_from": "PBE+D3", "calculation": "lattice dynamics at Γ", "values": {"highest phonon at Γ without LO–TO splitting": 654, "TO phonon at Γ": 654}, "vCPU_hours": 0.0033, "longest_run": "Our DFT code, PBE+D3 DFPT Γ-point phonons with their ground state (2 atoms, 432 k-points): 3 s on 4 vCPUs (AMD EPYC)"}, {"method": "PBE+D3", "program": "our DFT code", "structure_from": "PBE+D3", "calculation": "the dielectric response", "values": {"highest phonon at Γ with LO–TO splitting": 889, "LO phonon at Γ": 889}, "vCPU_hours": 0.012, "longest_run": "Our DFT code, PBE+D3 DFPT Γ-point phonons, permittivity and Born charges with their ground state (2 atoms, 432 k-points, 576-point k-mesh for the field's response in a reduced basis): 11 s on 4 vCPUs (AMD EPYC)"}, {"method": "rev-vdW-DF2", "program": "VASP 6.6.1", "structure_from": "rev-vdW-DF2", "calculation": "lattice dynamics at Γ", "values": {"highest phonon at Γ without LO–TO splitting": 648, "TO phonon at Γ": 648}}, {"method": "revPBE+D3", "program": "our DFT code", "structure_from": "revPBE+D3", "calculation": "lattice dynamics at Γ", "values": {"highest phonon at Γ without LO–TO splitting": 665, "TO phonon at Γ": 665}, "vCPU_hours": 0.0011, "longest_run": "Our DFT code, revPBE+D3 DFPT Γ-point phonons with their ground state (2 atoms, 432 k-points): 1 s on 4 vCPUs (Intel Xeon)"}, {"method": "revPBE+D3", "program": "our DFT code", "structure_from": "revPBE+D3", "calculation": "the dielectric response", "values": {"highest phonon at Γ with LO–TO splitting": 899, "LO phonon at Γ": 899}, "vCPU_hours": 0.0056, "longest_run": "Our DFT code, revPBE+D3 DFPT Γ-point phonons, permittivity and Born charges with their ground state (2 atoms, 432 k-points, 576-point k-mesh for the field's response in a reduced basis): 5 s on 4 vCPUs (Intel Xeon)"}, {"method": "rVV10", "program": "VASP 6.6.1", "structure_from": "rVV10", "calculation": "lattice dynamics at Γ", "values": {"highest phonon at Γ without LO–TO splitting": 631, "TO phonon at Γ": 631}}, {"method": "vdW-DF-cx", "program": "VASP 6.6.1", "structure_from": "vdW-DF-cx", "calculation": "lattice dynamics at Γ", "values": {"highest phonon at Γ without LO–TO splitting": 651, "TO phonon at Γ": 651}}, {"method": "vdW-DF2", "program": "VASP 6.6.1", "structure_from": "vdW-DF2", "calculation": "lattice dynamics at Γ", "values": {"highest phonon at Γ without LO–TO splitting": 621, "TO phonon at Γ": 621}}, {"method": "vdW-DF3-opt2", "program": "VASP 6.6.1", "structure_from": "vdW-DF3-opt2", "calculation": "lattice dynamics at Γ", "values": {"highest phonon at Γ without LO–TO splitting": 650, "TO phonon at Γ": 650}}], "meta-GGAs": [{"method": "LAK", "program": "VASP 6.6.1", "structure_from": "LAK", "calculation": "lattice dynamics at Γ", "values": {"highest phonon at Γ without LO–TO splitting": 667, "TO phonon at Γ": 667}}, {"method": "MS2", "program": "VASP 6.6.1", "structure_from": "MS2", "calculation": "lattice dynamics at Γ", "values": {"highest phonon at Γ without LO–TO splitting": 665, "TO phonon at Γ": 665}}, {"method": "OFR2", "program": "VASP 6.6.1", "structure_from": "OFR2", "calculation": "lattice dynamics at Γ", "values": {"highest phonon at Γ without LO–TO splitting": 654, "TO phonon at Γ": 654}}, {"method": "revTPSS", "program": "VASP 6.6.1", "structure_from": "revTPSS", "calculation": "lattice dynamics at Γ", "values": {"highest phonon at Γ without LO–TO splitting": 645, "TO phonon at Γ": 645}}, {"method": "r²SCAN", "program": "our DFT code", "structure_from": "r²SCAN", "calculation": "lattice dynamics at Γ", "values": {"highest phonon at Γ without LO–TO splitting": 664, "TO phonon at Γ": 664}, "vCPU_hours": 0.0033, "longest_run": "Our DFT code, r²SCAN DFPT Γ-point phonons with their ground state (2 atoms, 432 k-points): 3 s on 4 vCPUs (Intel Xeon)"}, {"method": "r²SCAN", "program": "our DFT code", "structure_from": "r²SCAN", "calculation": "the dielectric response", "values": {"highest phonon at Γ with LO–TO splitting": 911, "LO phonon at Γ": 911}, "vCPU_hours": 0.019, "longest_run": "Our DFT code, r²SCAN DFPT Γ-point phonons, permittivity and Born charges with their ground state (2 atoms, 432 k-points, 576-point k-mesh for the field's response in a reduced basis, 1,568-point k-mesh for the sum of the electric susceptibility): 17 s on 4 vCPUs (Intel Xeon)"}, {"method": "r²SCAN", "program": "VASP 6.6.1", "structure_from": "r²SCAN", "calculation": "the dielectric response", "notes": ["VASP calculated the response to a field from finite fields, and the vibrations at Γ from displacements in r²SCAN, for the crystal as our DFT code relaxed it."], "values": {"highest phonon at Γ with LO–TO splitting": 909, "LO phonon at Γ": 909}}, {"method": "r²SCAN+D3", "program": "our DFT code", "structure_from": "r²SCAN+D3", "calculation": "lattice dynamics at Γ", "values": {"highest phonon at Γ without LO–TO splitting": 673, "TO phonon at Γ": 673}, "vCPU_hours": 0.0022, "longest_run": "Our DFT code, r²SCAN+D3 DFPT Γ-point phonons with their ground state (2 atoms, 432 k-points): 2 s on 4 vCPUs (Intel Xeon)"}, {"method": "r²SCAN+D3", "program": "our DFT code", "structure_from": "r²SCAN+D3", "calculation": "the dielectric response", "values": {"highest phonon at Γ with LO–TO splitting": 920, "LO phonon at Γ": 920}, "vCPU_hours": 0.011, "longest_run": "Our DFT code, r²SCAN+D3 DFPT Γ-point phonons, permittivity and Born charges with their ground state (2 atoms, 432 k-points, 576-point k-mesh for the field's response in a reduced basis): 10 s on 4 vCPUs (Intel Xeon)"}, {"method": "r²SCAN+D4", "program": "our DFT code", "structure_from": "r²SCAN+D4", "calculation": "lattice dynamics at Γ", "values": {"highest phonon at Γ without LO–TO splitting": 671, "TO phonon at Γ": 671}, "vCPU_hours": 0.01, "longest_run": "Our DFT code, r²SCAN+D4 finite-difference Γ-point phonons with their ground state (2 atoms, 432 k-points): 9 s on 4 vCPUs (Intel Xeon)"}, {"method": "r²SCAN+D4", "program": "our DFT code", "structure_from": "r²SCAN+D4", "calculation": "the dielectric response", "values": {"highest phonon at Γ with LO–TO splitting": 918, "LO phonon at Γ": 918}, "vCPU_hours": 0.018, "longest_run": "Our DFT code, r²SCAN+D4 finite-difference Γ-point phonons with their ground state (2 atoms, 432 k-points): 9 s on 4 vCPUs (Intel Xeon)"}, {"method": "r²SCAN+rVV10", "program": "our DFT code", "structure_from": "r²SCAN+rVV10", "calculation": "lattice dynamics at Γ", "values": {"highest phonon at Γ without LO–TO splitting": 667, "TO phonon at Γ": 667}, "vCPU_hours": 0.0078, "longest_run": "Our DFT code, r²SCAN+rVV10 finite-difference Γ-point phonons with their ground state (2 atoms, 432 k-points): 7 s on 4 vCPUs (Intel Xeon)"}, {"method": "r²SCAN+rVV10", "program": "our DFT code", "structure_from": "r²SCAN+rVV10", "calculation": "the dielectric response", "values": {"highest phonon at Γ with LO–TO splitting": 915, "LO phonon at Γ": 915}, "vCPU_hours": 0.016, "longest_run": "Our DFT code, r²SCAN+rVV10 finite-difference Γ-point phonons with their ground state (2 atoms, 432 k-points): 7 s on 4 vCPUs (Intel Xeon)"}, {"method": "r²SCAN-L", "program": "VASP 6.6.1", "structure_from": "r²SCAN-L", "calculation": "lattice dynamics at Γ", "values": {"highest phonon at Γ without LO–TO splitting": 662, "TO phonon at Γ": 662}}, {"method": "SCAN", "program": "VASP 6.6.1", "structure_from": "SCAN", "calculation": "lattice dynamics at Γ", "values": {"highest phonon at Γ without LO–TO splitting": 670, "TO phonon at Γ": 670}}], "hybrid functionals": [{"method": "B3LYP", "program": "our DFT code", "structure_from": "B3LYP", "calculation": "lattice dynamics at Γ", "values": {"highest phonon at Γ without LO–TO splitting": 650, "TO phonon at Γ": 650}, "vCPU_hours": 0.11, "longest_run": "Our DFT code, B3LYP DFPT Γ-point phonons with their ground state (2 atoms, 432 k-points): 24 s on 16 vCPUs (Intel Xeon)"}, {"method": "B3LYP", "program": "our DFT code", "structure_from": "B3LYP", "calculation": "the dielectric response", "values": {"highest phonon at Γ with LO–TO splitting": 911, "LO phonon at Γ": 911}, "vCPU_hours": 0.18, "longest_run": "Our DFT code, B3LYP DFPT Γ-point phonons with their ground state (2 atoms, 432 k-points): 24 s on 16 vCPUs (Intel Xeon)"}, {"method": "HSE06", "program": "our DFT code", "structure_from": "HSE06", "calculation": "lattice dynamics at Γ", "values": {"highest phonon at Γ without LO–TO splitting": 665, "TO phonon at Γ": 665}, "vCPU_hours": 0.058, "longest_run": "Our DFT code, HSE06 DFPT Γ-point phonons with their ground state (2 atoms, 432 k-points): 13 s on 16 vCPUs (Intel Xeon)"}, {"method": "HSE06", "program": "our DFT code", "structure_from": "HSE06", "calculation": "the dielectric response", "values": {"highest phonon at Γ with LO–TO splitting": 917, "LO phonon at Γ": 917}, "vCPU_hours": 0.22, "longest_run": "Our DFT code, HSE06 DFPT permittivity and Born charges with their ground state (2 atoms, 5×5×5 k-mesh, 6×6×6 k-mesh for the field's response in a reduced basis, 4×4×4 k-mesh for the exact exchange in that response): 32 s on 16 vCPUs (Intel Xeon)"}, {"method": "HSE06+D3", "program": "our DFT code", "structure_from": "HSE06+D3", "calculation": "lattice dynamics at Γ", "values": {"highest phonon at Γ without LO–TO splitting": 687, "TO phonon at Γ": 687}, "vCPU_hours": 0.098, "longest_run": "Our DFT code, HSE06+D3 DFPT Γ-point phonons with their ground state (2 atoms, 432 k-points): 22 s on 16 vCPUs (AMD EPYC)"}, {"method": "HSE06+D3", "program": "our DFT code", "structure_from": "HSE06+D3", "calculation": "the dielectric response", "values": {"highest phonon at Γ with LO–TO splitting": 939, "LO phonon at Γ": 939}, "vCPU_hours": 0.16, "longest_run": "Our DFT code, HSE06+D3 DFPT Γ-point phonons with their ground state (2 atoms, 432 k-points): 22 s on 16 vCPUs (AMD EPYC)"}, {"method": "HSEsol", "program": "our DFT code", "structure_from": "HSEsol", "calculation": "lattice dynamics at Γ", "values": {"highest phonon at Γ without LO–TO splitting": 673, "TO phonon at Γ": 673}, "vCPU_hours": 0.044, "longest_run": "Our DFT code, HSEsol DFPT Γ-point phonons with their ground state (2 atoms, 432 k-points): 10 s on 16 vCPUs (Intel Xeon)"}, {"method": "HSEsol", "program": "our DFT code", "structure_from": "HSEsol", "calculation": "the dielectric response", "values": {"highest phonon at Γ with LO–TO splitting": 926, "LO phonon at Γ": 926}, "vCPU_hours": 0.14, "longest_run": "Our DFT code, HSEsol DFPT permittivity and Born charges with their ground state (2 atoms, 5×5×5 k-mesh, 6×6×6 k-mesh for the field's response in a reduced basis, 4×4×4 k-mesh for the exact exchange in that response): 19 s on 16 vCPUs (AMD EPYC)"}, {"method": "PBE0", "program": "our DFT code", "structure_from": "PBE0", "calculation": "lattice dynamics at Γ", "values": {"highest phonon at Γ without LO–TO splitting": 664, "TO phonon at Γ": 664}, "vCPU_hours": 0.04, "longest_run": "Our DFT code, PBE0 DFPT Γ-point phonons with their ground state (2 atoms, 432 k-points): 9 s on 16 vCPUs (Intel Xeon)"}, {"method": "PBE0", "program": "our DFT code", "structure_from": "PBE0", "calculation": "the dielectric response", "values": {"highest phonon at Γ with LO–TO splitting": 918, "LO phonon at Γ": 918}, "vCPU_hours": 0.11, "longest_run": "Our DFT code, PBE0 DFPT Γ-point phonons with their ground state (2 atoms, 432 k-points): 9 s on 16 vCPUs (Intel Xeon)"}, {"method": "r²SCAN0", "program": "our DFT code", "structure_from": "r²SCAN0", "calculation": "lattice dynamics at Γ", "values": {"highest phonon at Γ without LO–TO splitting": 680, "TO phonon at Γ": 680}, "vCPU_hours": 0.067, "longest_run": "Our DFT code, r²SCAN0 DFPT Γ-point phonons with their ground state (2 atoms, 432 k-points): 15 s on 16 vCPUs (Intel Xeon)"}, {"method": "r²SCAN0", "program": "our DFT code", "structure_from": "r²SCAN0", "calculation": "the dielectric response", "values": {"highest phonon at Γ with LO–TO splitting": 942, "LO phonon at Γ": 942}, "vCPU_hours": 0.17, "longest_run": "Our DFT code, r²SCAN0 DFPT Γ-point phonons with their ground state (2 atoms, 432 k-points): 15 s on 16 vCPUs (Intel Xeon)"}, {"method": "r²SCANh", "program": "our DFT code", "structure_from": "r²SCANh", "calculation": "lattice dynamics at Γ", "values": {"highest phonon at Γ without LO–TO splitting": 670, "TO phonon at Γ": 670}, "vCPU_hours": 0.11, "longest_run": "Our DFT code, r²SCANh DFPT Γ-point phonons with their ground state (2 atoms, 432 k-points): 25 s on 16 vCPUs (Intel Xeon)"}, {"method": "r²SCANh", "program": "our DFT code", "structure_from": "r²SCANh", "calculation": "the dielectric response", "values": {"highest phonon at Γ with LO–TO splitting": 924, "LO phonon at Γ": 924}, "vCPU_hours": 0.17, "longest_run": "Our DFT code, r²SCANh DFPT Γ-point phonons with their ground state (2 atoms, 432 k-points): 25 s on 16 vCPUs (Intel Xeon)"}]}}